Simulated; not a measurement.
{"formula": "C26H18I2N2Pd", "space_group": "P-1", "property": "orbital make-up of the electronic states", "method": {"name": "r²SCAN+rVV10, with Löwdin's projections of the states", "program": "our DFT code", "known_error": "In our tests on 61 crystals, our DFT code and VASP agreed within 0.05 eV on a centre and 1 point on a share nine times in ten, but another choice of orbitals often changes a share by 10 to 60% of itself, and typically moves a centre by 0.1 eV, or by 0.3 for an early metal's d and 0.7 for a metal's p."}, "notes": ["Our DFT code projects the states on free atoms' orbitals, made orthogonal by Löwdin's method, and our own script averages over energy, so counts and shares are approximate.", "A shell's centre is the mean energy of the middle 80% of its filled states, over all its element's atoms, and its marks are the means around their 10% and 90% points. Its count includes its share of the bonds, so a formally empty shell has one too.", "Energies are from the valence-band top, and states are counted down to −12 eV. A shell may have gaps between its marks, so its centre is a mean and needn't be a level. Weight in a distant band can pull a mark far out, and the centre too.", "The shares of the highest filled and the lowest empty state are means over any states that are degenerate with them. Those within 0.3 eV can differ, since a flatter band nearby can outweigh that state.", "The rest of the states lies in shells that aren't named, such as most elements' outer s, or in no orbital, as between the atoms. Most metals' empty p shells aren't projected on, so their neighbours' counts and shares take in part of that weight.", "These states are calculated without spin–orbit coupling, which would split I 5p.", "The remaining notes are on the crystal's structure and ground state.", "With spin–orbit coupling a gap in r²SCAN+rVV10 is usually too narrow, so it needn't be nearer the real one than the gap without."], "caution": "Some of these results are doubtful; see the notes after them.", "structure": {"cell": {"a": 8.782, "b": 8.919, "c": 9.134, "alpha": 113.68, "beta": 116.22, "gamma": 95.32}, "sites": [["N", "2i", 0.0233, 0.0887, 0.2567], ["H", "2i", 0.0418, 0.325, 0.73], ["H", "2i", 0.2688, 0.854, 0.4248], ["H", "2i", 0.2903, 0.1408, 0.0292], ["H", "2i", 0.3321, 0.1671, 0.2804], ["H", "2i", 0.3573, 0.4916, 0.8823], ["H", "2i", 0.3684, 0.4506, 0.1341], ["H", "2i", 0.384, 0.615, 0.4339], ["H", "2i", 0.4389, 0.7873, -0.0171], ["H", "2i", 0.4476, 0.9243, 0.2817], ["Pd", "1a", 0, 0, 0], ["C", "2i", 0.0375, 0.2582, 0.5985], ["C", "2i", 0.1205, 0.8683, 0.562], ["C", "2i", 0.1244, 0.9517, 0.7353], ["C", "2i", 0.1797, 0.2054, 0.4152], ["C", "2i", 0.1897, 0.2972, 0.5909], ["C", "2i", 0.2774, 0.9161, 0.5589], ["C", "2i", 0.2872, 0.0772, 0.8985], ["C", "2i", 0.338, 0.2399, 0.4115], ["C", "2i", 0.3546, 0.423, 0.7522], ["C", "2i", 0.4323, 0.0377, 0.7195], ["C", "2i", 0.4365, 0.1178, 0.8904], ["C", "2i", 0.4955, 0.3601, 0.5709], ["C", "2i", 0.4955, 0.5454, 0.257], ["I", "2i", 0.0469, 0.7075, 0.9846]], "relaxed_in": "r²SCAN+rVV10", "starting_structure": "a measured one from the Crystallography Open Database"}, "values": {"filled_shells": {"N 2p": {"electrons_per_atom": 3.6, "centre_eV": -5.45, "lower_mark_eV": -10.2, "upper_mark_eV": -1.5}, "H 1s": {"electrons_per_atom": 0.7, "centre_eV": -6.06, "lower_mark_eV": -9.9, "upper_mark_eV": -3.5}, "Pd 4d": {"electrons_per_atom": 9.0, "centre_eV": -1.74, "lower_mark_eV": -4.5, "upper_mark_eV": -0.3}, "C 2p": {"electrons_per_atom": 2.8, "centre_eV": -5.12, "lower_mark_eV": -9.6, "upper_mark_eV": -1.4}, "I 5p": {"electrons_per_atom": 5.4, "centre_eV": -0.95, "lower_mark_eV": -2.9, "upper_mark_eV": -0.1}}, "shares_within_0.3_eV_of_the_valence_band_top_percent": {"I 5p": 56, "Pd 4d": 23, "C 2p": 17, "N 2p": 3, "the rest": 1}, "shares_within_0.3_eV_of_the_conduction_band_bottom_percent": {"C 2p": 70, "N 2p": 13, "Pd 4d": 7, "I 5p": 6, "the rest": 4}, "shares_of_the_highest_filled_state_percent": {"I 5p": 55, "Pd 4d": 23, "C 2p": 18, "N 2p": 3, "the rest": 1}, "shares_of_the_lowest_empty_state_percent": {"C 2p": 68, "N 2p": 12, "Pd 4d": 9, "I 5p": 6, "the rest": 5}}, "ground_state": {"method": "r²SCAN+rVV10", "program": "our DFT code", "energy_above_hull_meV_per_atom": 184, "magnetic_order": "none"}, "notes_on_the_results": {"notes": ["What a shell has below the lowest energy that is counted, as in the 2s bands of N, O and F, is left out, so its count can be short. That limit may run through a band here, so the marks and centres of N 2p may depend on it.", "The remaining notes are on the crystal's structure and ground state.", "In our tests on crystals of molecules, so narrow a gap in r²SCAN+rVV10 was typically 25 to 40% narrower than HSE06's."]}, "run_times": {"this_property": ["Our DFT code, r²SCAN+rVV10 single point with density of states (49 atoms, 4×4×4 k-mesh, 8×8×8 k-mesh for the density of states): 1.9 min on 16 vCPUs (AMD EPYC)."]}}